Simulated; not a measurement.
{"title": "Co-reactant's ligand exchange, on β-Si₃N₄(0001) with 6.0 NH₂ and 6.0 NH per nm²: first SiH₃(NiPr₂) binds at N–H and loses NiPr₂ as HNiPr₂; and in this step NH₃ replaces the grafted group's H with NH₂, releasing H₂, helped by one NH₃ from the gas, which passes the proton on", "sort": "co-reactant's ligand exchange", "process": "Steps of this sort occur in a co-reactant's half-cycle of atomic layer deposition. These molecules and this surface are one of many combinations that were calculated for comparison, and need not be a working process.", "equation": "N–SiH₃* + NH₃ + NH₃ → N–SiH₂(NH₂)* + H₂ + NH₃", "notation": "A star marks what is bound to the surface. The atoms before a grafted atom count the surface's hydrogens that its ligands have taken, and it may be bonded to more. NiPr₂ is diisopropylamido. Energies from the gas include the helping molecule's own adsorption.", "surface": "β-Si₃N₄(0001) with 6.0 NH₂ and 6.0 NH per nm², carrying the product of N–H* + SiH₃(NiPr₂) → N–SiH₃* + HNiPr₂. Its Si atom is bonded to one NH of the face's own", "molecules": ["SiH₃(NiPr₂), (diisopropylamino)silane (DIPAS)", "NH₃, ammonia", "H₂, hydrogen"], "series": [{"series": "on β-Si₃N₄(0001) with 6.0 NH₂ and 6.0 NH per nm²: first SiH₃(NiPr₂) binds at N–H and loses NiPr₂ as HNiPr₂; and in this step NH₃ replaces the grafted group's H with NH₂, releasing H₂, with or without a helper, whose own adsorption counts in energies from the gas", "what_changes": "the helping molecule", "here": "one NH₃ from the gas, which passes the proton on"}], "method": {"slab": "The slab was cut from the bulk crystal, with five atomic planes. Its lowest layers are held at the bulk's places, and their cut bonds are capped with H. Its top was annealed with the learned potential PET-MAD-S 1.6, and r²SCAN+rVV10 then chose among several forms. The cell has r²SCAN+rVV10's own lattice constants. The crystal's own narrow channels run straight through the slab, to its held back. For this record DFT relaxed all but the 60 held atoms of the slab's 162 (Si₄₆N₆₉H₄₇), in a periodic cell of 13.16 by 13.16 Å at 120° (1.50 nm²) that is 27.5 Å high.", "dft": "Plane-wave PAW DFT in our DFT code, with a cutoff of 510 eV (around which the plane waves fade out), the Γ point alone, Gaussian smearing of 0.01 eV and a dipole correction. Each gas is one molecule in a box, at the same cutoff. Structures were converged on r²SCAN+rVV10's own forces, to 0.03 eV/Å unless a doubt says otherwise, by our optimiser, in which a learned potential only chooses the next point. Each energy is then a single point with a search for lower electronic states, magnetic ones included. The values in HSE06-D3(BJ), rev-vdW-DF2, RPBE and ωB97M-V are such single points on r²SCAN+rVV10's structures, and not those methods' own minima or saddles. RPBE has no dispersion term, so can put a state that dispersion binds, as it does a large adsorbed molecule, far too high.", "search": "Paths were searched with the potential PET-MAD (PET-MAD-S 1.6, learned from r²SCAN without spin), with D3(BJ) added. From 3 choices of reacting atoms it relaxed 224 poses with the bonds half made, tried to climb from 35 of them to saddles, and drove the bonds from 20 other starts, and found 45 paths, repeats included. A second learned potential made 172 further searches for saddles and relaxed 200 poses of the adsorbed gas. The path that is given began as the second potential's proposal. 10 of the lowest paths were then tried in DFT. The record gives one that runs downhill from the gas if there is one, and otherwise the lowest, preferring those without side reactions. Each saddle has a negative curvature in DFT, and was followed down on both sides. A lower path, or another reaction altogether, may exist. Any barrier between the gas and the path's start wasn't searched for in DFT.", "clusters": "A value “on a cluster” is the slab's in ωB97M-V, plus the named method's less ωB97M-V's on H11N3Si, which is cut from each structure around the reacting atoms, with H on its 1 cut bonds. A gas is its own cluster. Those runs are our DFT code's, all-electron and scalar-relativistic, with the functionals in x2c-TZVPPall with added diffuse functions, and with no counterpoise correction. CCSD(T) is on restricted Hartree–Fock orbitals, with a frozen core and frozen natural orbitals, in x2c-TZVPPall, and MP2 adds the step to x2c-QZVPPall with diffuse functions, without extrapolating. Whatever the cluster leaves out, such as most of a molecule's binding by dispersion, stays the hybrid's. As a test of the cut, the change from r²SCAN+rVV10 to ωB97M-V in the barrier differs by 0.00 eV between cluster and slab, or 0% of that value.", "zero_point_terms": "They are harmonic, from the vibrations of 14 atoms at and around the reacting bonds, with all the others held. Each is for r²SCAN+rVV10's own states, and needn't suit a method whose value is between others.", "warnings": "The optimiser's points go through the program's interface for dynamics, which can warn of a trajectory's energy whenever the search jumps to an unrelated structure. A real change of electronic state at a given structure shows against its single point, and is then listed as a doubt."}, "known_errors": ["This sort of step missed our check against measurements. Against 4 measured apparent activation energies, of silanes with silica's OH and of water with Al–CH₃, with zero-point terms added, r²SCAN+rVV10 was off by 0.27 eV on average (31% of their mean size), and too low in 2. On the same structures the error was 0.26 eV (30%) in HSE06-D3(BJ), 0.28 eV (33%) in rev-vdW-DF2, 0.48 eV (56%) in RPBE. Of 5 differences over 0.3 eV between those cases, r²SCAN+rVV10 had the right sign in 3, and was off by 0.45 eV (55%) on average. One reference was measured in supercritical CO₂, and one is our slope through two measured rates. No barrier of a metal precursor, or on a nitride, was checked. As a rough test of energies, one molecule's ligand exchanges in r²SCAN+rVV10 released this share of a whole cycle's measured heat, which includes the film's condensation: 72% for Al₂O₃.", "In 97 random steps of this kind, searched with one potential, a second search with twice the tries found a path more than 0.1 eV lower, or one with no barrier, in 16, where barriers averaged 0.9 eV. Three slower ones hadn't ended, and neither search can find a mechanism that wasn't among its routes.", "On our structures, mostly of non-metals, VASP's single points repeated 133 of r²SCAN+rVV10's barriers to 0.008 eV on average (1% of their mean size), and 159 reaction energies to 0.012 eV (1%). A finer k-mesh moved such values by under 0.01 eV on average (under 1%), and by 0.17 eV at most.", "Energies are electronic ones, extrapolated to no smearing, with no zero-point, thermal or entropy terms and no spin–orbit coupling. They hold for this slab and coverage, and the slab's size wasn't varied for this case."], "reacting_bonds": {"site_and_mechanism": "at the grafted Si, with NH₃ passing the proton on", "bonds_to_form": ["H164–N167", "H168–H160", "Si159–N163"], "bonds_to_break": ["N167–H168", "N163–H164", "Si159–H160"]}, "outcome": "Two saddles were found on the path.", "values": [{"quantity": "barrier", "definition": "The energy of saddle 2 less that of the adsorbed complex. It's the path's largest rise from a minimum to a later saddle. The path itself starts 0.26 eV above the latter, and no barrier between those two was calculated.", "eV": {"r²SCAN+rVV10": 1.07, "CCSD(T) on a cluster": 1.4, "HSE06-D3(BJ)": 1.15, "rev-vdW-DF2": 1.14, "RPBE": 1.48, "ωB97M-V": 1.33}, "agreement": "The slab's 4 methods with dispersion span 0.26 eV, or 24% of r²SCAN+rVV10's value.", "zero_point_term_to_add_eV": {"r²SCAN+rVV10": -0.01}}, {"quantity": "saddle's energy from the gas", "definition": "The energy of saddle 2 less that of the reactants apart. It's negative where the saddle lies below the gas's level.", "eV": {"r²SCAN+rVV10": 0.36, "CCSD(T) on a cluster": 0.73, "HSE06-D3(BJ)": 0.44, "rev-vdW-DF2": 0.49, "RPBE": 1.3, "ωB97M-V": 0.66}, "agreement": "The slab's 4 methods with dispersion agree on the sign, and span 0.30 eV, or 83% of r²SCAN+rVV10's value. RPBE, without dispersion, has the same sign as r²SCAN+rVV10.", "zero_point_term_to_add_eV": {"r²SCAN+rVV10": 0.13}}, {"quantity": "reverse barrier", "definition": "The energy of saddle 2 less that of the path's end. It's the largest such rise on the way back from the path's end.", "eV": {"r²SCAN+rVV10": 1.29, "CCSD(T) on a cluster": 1.62, "HSE06-D3(BJ)": 1.31, "rev-vdW-DF2": 1.35, "RPBE": 1.54, "ωB97M-V": 1.55}, "agreement": "The slab's 4 methods with dispersion span 0.26 eV, or 20% of r²SCAN+rVV10's value.", "zero_point_term_to_add_eV": {"r²SCAN+rVV10": 0.14}}, {"quantity": "adsorption energy", "definition": "The energy of the adsorbed complex less that of the reactants apart. It's negative where the gas binds, before it reacts. Only places near the reacting sites were searched.", "eV": {"r²SCAN+rVV10": -0.7, "CCSD(T) on a cluster": -0.67, "HSE06-D3(BJ)": -0.71, "rev-vdW-DF2": -0.66, "RPBE": -0.17, "ωB97M-V": -0.67}, "agreement": "The slab's 4 methods with dispersion agree on the sign, and span 0.05 eV, or 7% of r²SCAN+rVV10's value. RPBE, without dispersion, has the same sign as r²SCAN+rVV10.", "zero_point_term_to_add_eV": {"r²SCAN+rVV10": 0.13}}, {"quantity": "reaction energy", "definition": "The energy of the products apart less that of the reactants apart. It's negative where the step releases energy. The surface after was relaxed from this path's end, and may not be in its lowest form.", "eV": {"r²SCAN+rVV10": -0.51, "CCSD(T) on a cluster": -0.49, "HSE06-D3(BJ)": -0.42, "rev-vdW-DF2": -0.47, "RPBE": -0.22, "ωB97M-V": -0.48}, "agreement": "The slab's 4 methods with dispersion agree on the sign, and span 0.09 eV, or 18% of r²SCAN+rVV10's value. RPBE, without dispersion, has the same sign as r²SCAN+rVV10.", "zero_point_term_to_add_eV": {"r²SCAN+rVV10": -0.15}}, {"quantity": "reaction energy before anything leaves", "definition": "The energy of the path's end less that of the reactants apart.", "eV": {"r²SCAN+rVV10": -0.93, "CCSD(T) on a cluster": -0.89, "HSE06-D3(BJ)": -0.87, "rev-vdW-DF2": -0.86, "RPBE": -0.23, "ωB97M-V": -0.88}, "agreement": "The slab's 4 methods with dispersion agree on the sign, and span 0.07 eV, or 8% of r²SCAN+rVV10's value. RPBE, without dispersion, has the same sign as r²SCAN+rVV10.", "zero_point_term_to_add_eV": {"r²SCAN+rVV10": -0.01}}, {"quantity": "desorption energy of what leaves", "definition": "The energy of the products apart less that of the path's end. It includes the surface's relaxation afterwards, and no barrier to it was searched for.", "eV": {"r²SCAN+rVV10": 0.42, "CCSD(T) on a cluster": 0.4, "HSE06-D3(BJ)": 0.45, "rev-vdW-DF2": 0.39, "RPBE": 0.01, "ωB97M-V": 0.4}, "agreement": "The slab's 4 methods with dispersion agree on the sign, and span 0.06 eV, or 14% of r²SCAN+rVV10's value.", "zero_point_term_to_add_eV": {"r²SCAN+rVV10": -0.14}}], "rate_constants": {"about": "log₁₀ of rates in s⁻¹ over one saddle at one site, by harmonic transition-state theory. Each takes its method's energies, and r²SCAN+rVV10's quantum vibrations of the atoms that the zero-point terms cover, with those under 50 cm⁻¹ raised to that. The spread is that of the methods with dispersion. It isn't the whole error, since tunnelling, other paths, anharmonic motion and the other atoms' entropy are left out. None is given where a barrier is too low for the theory, or from a molecule that the method binds by under 3kT. They haven't been checked against measurements, and aren't rates of growth or etching.", "tables": [{"of": "From the adsorbed complex over saddle 2. The molecule can desorb instead, so this doesn't rank gases by how readily they react.", "rates": [{"celsius": 100, "log10_per_second": {"r²SCAN+rVV10": -4.3, "CCSD(T) on a cluster": -8.8, "HSE06-D3(BJ)": -5.4, "rev-vdW-DF2": -5.3, "RPBE": null, "ωB97M-V": -7.9}, "spread_in_decades": 4.5}, {"celsius": 200, "log10_per_second": {"r²SCAN+rVV10": -1.6, "CCSD(T) on a cluster": -5.1, "HSE06-D3(BJ)": -2.4, "rev-vdW-DF2": -2.4, "RPBE": null, "ωB97M-V": -4.4}, "spread_in_decades": 3.5}, {"celsius": 300, "log10_per_second": {"r²SCAN+rVV10": 0.2, "CCSD(T) on a cluster": -2.7, "HSE06-D3(BJ)": -0.5, "rev-vdW-DF2": -0.4, "RPBE": null, "ωB97M-V": -2.1}, "spread_in_decades": 2.9}, {"celsius": 400, "log10_per_second": {"r²SCAN+rVV10": 1.4, "CCSD(T) on a cluster": -1.0, "HSE06-D3(BJ)": 0.8, "rev-vdW-DF2": 0.9, "RPBE": null, "ωB97M-V": -0.5}, "spread_in_decades": 2.4}]}, {"of": "Backwards from the path's end over saddle 2. The molecule can desorb instead, so this doesn't rank gases by how readily they react.", "rates": [{"celsius": 100, "log10_per_second": {"r²SCAN+rVV10": -8.9, "CCSD(T) on a cluster": -13.3, "HSE06-D3(BJ)": -9.1, "rev-vdW-DF2": -9.7, "RPBE": null, "ωB97M-V": -12.3}, "spread_in_decades": 4.4}, {"celsius": 200, "log10_per_second": {"r²SCAN+rVV10": -5.2, "CCSD(T) on a cluster": -8.6, "HSE06-D3(BJ)": -5.3, "rev-vdW-DF2": -5.8, "RPBE": null, "ωB97M-V": -7.9}, "spread_in_decades": 3.4}, {"celsius": 300, "log10_per_second": {"r²SCAN+rVV10": -2.8, "CCSD(T) on a cluster": -5.6, "HSE06-D3(BJ)": -2.9, "rev-vdW-DF2": -3.3, "RPBE": null, "ωB97M-V": -5.0}, "spread_in_decades": 2.8}, {"celsius": 400, "log10_per_second": {"r²SCAN+rVV10": -1.2, "CCSD(T) on a cluster": -3.6, "HSE06-D3(BJ)": -1.3, "rev-vdW-DF2": -1.6, "RPBE": null, "ωB97M-V": -3.1}, "spread_in_decades": 2.4}]}]}, "notes": ["Where two minima follow each other on the path, the saddle between them wasn't located. They can differ in conformation or in bonding.", "A separate search over sites and conformers found no product of this equation alone that lies more than 0.05 eV below this path's."], "states": {"about": "All of these are r²SCAN+rVV10's, unless a key names another method. An atom's number is its place in the cell, and a bonded neighbour is any atom within about 1.3 times the sum of the covalent radii, which at a saddle can be a mere contact. Energies count from the surface before the step, with any arriving gas far away. An imaginary wavenumber is from DFT's curvature along a direction that the optimiser's model gave, so its size is a lower limit. Stiff vibrations are the harmonic ones above 1300 cm⁻¹, of the atoms around the reacting bonds alone. A slab's gap and edges are those of the whole thin slab at its k-points, surface states and underside included, so they aren't the material's own. Where a molecule has no bound empty level, its LUMO is a state of its box. The dipole is the whole cell's, and is positive where its positive end is on top.", "in_order": [{"state": "the surface before the step", "is": "a minimum", "lengths_Å": {"Si159–H160": 1.49}, "stiff_vibrations_per_cm": [2157, 2180, 2206, 3428], "bonded_neighbours_Å": {"Si159": "H160 1.49, H161 1.49, H162 1.49, N134 1.71", "H160": "Si159 1.49"}, "bader_charges_e": {"Si159": 2.92, "H160": -0.71}, "gap_eV": {"r²SCAN+rVV10": 3.91, "HSE06-D3(BJ)": 4.4}, "band_edges_from_the_vacuum_eV": {"r²SCAN+rVV10": {"highest_filled": -4.54, "lowest_empty": -0.63}, "HSE06-D3(BJ)": {"highest_filled": -5.13, "lowest_empty": -0.73}}, "dipole_e_Å": 0.51}, {"state": "the first arriving gas", "is": "a molecule of NH₃", "lengths_Å": {"N163–H164": 1.01}, "stiff_vibrations_per_cm": [1669, 1671, 3472, 3592, 3593], "bonded_neighbours_Å": {"N163": "H165 1.01, H164 1.01, H166 1.01", "H164": "N163 1.01"}, "bader_charges_e": {"N163": -1.05, "H164": 0.35}, "homo_lumo_gap_eV": {"r²SCAN+rVV10": 6.23, "HSE06-D3(BJ)": 6.76}}, {"state": "the second arriving gas", "is": "a molecule of NH₃", "lengths_Å": {"N167–H168": 1.01}, "stiff_vibrations_per_cm": [1669, 1671, 3472, 3592, 3593], "bonded_neighbours_Å": {"N167": "H169 1.01, H168 1.01, H170 1.01", "H168": "N167 1.01"}, "bader_charges_e": {"N167": -1.05, "H168": 0.35}, "homo_lumo_gap_eV": {"r²SCAN+rVV10": 6.23, "HSE06-D3(BJ)": 6.76}}, {"state": "the adsorbed complex", "is": "a minimum off the path, the lowest that was found with the gas whole, which may lie at another site", "energy_eV": -0.7, "lengths_Å": {"H164–N167": 3.84, "N167–H168": 1.03, "N163–H164": 1.01, "H166–N133": 2.25, "N167–H144": 2.32}, "bonded_neighbours_Å": {"N133": "H136 1.01, H138 1.01, Si85 1.74", "H144": "N143 1.01", "N163": "H164 1.01, H165 1.01, H166 1.02", "H164": "N163 1.01", "H166": "N163 1.02", "N167": "H170 1.01, H169 1.01, H168 1.03", "H168": "N167 1.03"}, "bader_charges_e": {"N133": -1.55, "H144": 0.41, "N163": -1.09, "H164": 0.34, "H166": 0.39, "N167": -1.12, "H168": 0.42, "sum over the atoms from the gas": 0.0}, "gap_eV": {"r²SCAN+rVV10": 3.75, "HSE06-D3(BJ)": 4.22}, "dipole_e_Å": 0.62}, {"state": "the path's start", "is": "a minimum", "energy_eV": -0.45, "lengths_Å": {"H164–N167": 2.29, "H168–H160": 2.49, "Si159–N163": 3.06, "N167–H168": 1.01, "N163–H164": 1.02, "Si159–H160": 1.48}}, {"state": "saddle 1", "is": "a saddle", "energy_eV": 0.28, "lengths_Å": {"H164–N167": 1.24, "H168–H160": 2.96, "Si159–N163": 1.87, "N167–H168": 1.03, "N163–H164": 1.38, "Si159–H160": 1.57}, "angles_deg": {"H168–N167–H164": 97, "N163–H164–N167": 163, "N167–H168–H160": 102, "Si159–H160–H168": 66, "H164–N163–Si159": 99, "H160–Si159–N163": 85}, "imaginary_wavenumber_per_cm": 771, "bonded_neighbours_Å": {"Si159": "H161 1.52, H162 1.57, H160 1.57, N134 1.79, N163 1.87", "H160": "Si159 1.57", "N163": "H166 1.02, H165 1.02, Si159 1.87", "H164": "N167 1.24", "N167": "H170 1.02, H169 1.03, H168 1.03, H164 1.24", "H168": "N167 1.03"}, "bader_charges_e": {"Si159": 2.98, "H160": -0.75, "N163": -1.41, "H164": 0.52, "N167": -1.19, "H168": 0.43}, "gap_eV": {"r²SCAN+rVV10": 3.8, "HSE06-D3(BJ)": 4.2}, "dipole_e_Å": 0.52}, {"state": "intermediate 1", "is": "a minimum", "energy_eV": 0.2, "lengths_Å": {"H164–N167": 1.05, "H168–H160": 3.1, "Si159–N163": 1.8, "N167–H168": 1.07, "N163–H164": 1.88, "Si159–H160": 1.58}}, {"state": "intermediate 2", "is": "a minimum", "energy_eV": 0.36, "lengths_Å": {"H164–N167": 1.03, "H168–H160": 1.25, "Si159–N163": 1.77, "N167–H168": 1.13, "N163–H164": 2.99, "Si159–H160": 1.7}}, {"state": "saddle 2", "is": "a saddle", "energy_eV": 0.36, "lengths_Å": {"H164–N167": 1.03, "H168–H160": 1.16, "Si159–N163": 1.76, "N167–H168": 1.18, "N163–H164": 3.0, "Si159–H160": 1.73}, "angles_deg": {"H168–N167–H164": 113, "N163–H164–N167": 85, "N167–H168–H160": 177, "Si159–H160–H168": 112, "H164–N163–Si159": 91, "H160–Si159–N163": 84}, "imaginary_wavenumber_per_cm": 194, "bonded_neighbours_Å": {"Si159": "H161 1.50, H162 1.54, H160 1.73, N163 1.76, N134 1.77", "H160": "Si159 1.73", "N163": "H165 1.01, H166 1.01, Si159 1.76", "H164": "N167 1.03", "N167": "H170 1.01, H164 1.03, H169 1.05, H168 1.18", "H168": "N167 1.18"}, "bader_charges_e": {"Si159": 3.01, "H160": -0.62, "N163": -1.5, "H164": 0.46, "N167": -1.14, "H168": 0.44}, "gap_eV": {"r²SCAN+rVV10": 3.79, "HSE06-D3(BJ)": 4.26}, "dipole_e_Å": 0.47}, {"state": "the path's end", "is": "a minimum", "energy_eV": -0.93, "lengths_Å": {"H164–N167": 1.02, "H168–H160": 0.74, "Si159–N163": 1.73, "N167–H168": 3.68, "N163–H164": 3.48, "Si159–H160": 4.02}, "bonded_neighbours_Å": {"Si159": "H161 1.49, H162 1.49, N134 1.71, N163 1.73", "H160": "H168 0.74", "N163": "H165 1.01, H166 1.02, Si159 1.73", "H164": "N167 1.02", "N167": "H170 1.01, H169 1.02, H164 1.02", "H168": "H160 0.74"}, "bader_charges_e": {"Si159": 3.03, "H160": 0.02, "N163": -1.58, "H164": 0.39, "N167": -1.11, "H168": -0.02}, "gap_eV": {"r²SCAN+rVV10": 3.91, "HSE06-D3(BJ)": 4.39}, "dipole_e_Å": 0.59}, {"state": "the surface after the step", "is": "a minimum", "lengths_Å": {"Si159–N163": 1.73}, "stiff_vibrations_per_cm": [1583, 2149, 2182, 3392, 3510, 3607], "bonded_neighbours_Å": {"Si159": "H162 1.49, H161 1.49, N134 1.70, N163 1.73", "N163": "H165 1.01, H166 1.01, Si159 1.73"}, "bader_charges_e": {"Si159": 3.03, "N163": -1.56}, "gap_eV": {"r²SCAN+rVV10": 3.83, "HSE06-D3(BJ)": 4.3}, "band_edges_from_the_vacuum_eV": {"r²SCAN+rVV10": {"highest_filled": -4.4, "lowest_empty": -0.58}, "HSE06-D3(BJ)": {"highest_filled": -4.99, "lowest_empty": -0.68}}, "dipole_e_Å": 0.63}, {"state": "the first leaving gas", "is": "a molecule of H₂", "lengths_Å": {"H168–H160": 0.74}, "stiff_vibrations_per_cm": [4433], "bonded_neighbours_Å": {"H160": "H168 0.74", "H168": "H160 0.74"}, "bader_charges_e": {"H160": 0.0, "H168": 0.0}, "homo_lumo_gap_eV": {"r²SCAN+rVV10": 10.91, "HSE06-D3(BJ)": 11.49}}, {"state": "the second leaving gas", "is": "a molecule of NH₃", "lengths_Å": {"H164–N167": 1.01}, "stiff_vibrations_per_cm": [1668, 1670, 3472, 3591, 3593], "bonded_neighbours_Å": {"H164": "N167 1.01", "N167": "H169 1.01, H164 1.01, H170 1.01"}, "bader_charges_e": {"H164": 0.35, "N167": -1.05}, "homo_lumo_gap_eV": {"r²SCAN+rVV10": 6.23, "HSE06-D3(BJ)": 6.76}}]}, "structures": {"about": "Positions in Å of the reacting groups and the atoms that hold them, with the vacuum along +z. The slab is periodic in its plane, so two bonded atoms may be printed a cell apart. The minima and saddles are r²SCAN+rVV10's.", "the path's start": "N134 1.95 8.94 14.44; Si159 2.57 9.44 15.97; H160 2.41 8.28 16.88; H161 1.85 10.63 16.51; H162 4.01 9.81 15.84; N163 4.17 9.79 18.56; H164 4.72 9.01 18.20; H165 4.79 10.59 18.63; H166 3.89 9.56 19.50; N167 5.40 7.27 16.88; H168 4.47 6.87 16.82; H169 5.59 7.67 15.97; H170 6.03 6.48 16.98", "saddle 1": "N134 1.92 8.93 14.47; Si159 1.66 9.41 16.18; H160 1.14 7.96 16.50; H161 0.35 10.06 16.60; H162 2.38 10.78 15.97; N163 3.00 9.02 17.42; H164 3.83 8.29 16.61; H165 3.47 9.84 17.80; H166 2.69 8.42 18.17; N167 4.34 7.72 15.63; H168 3.65 8.02 14.93; H169 5.26 8.07 15.32; H170 4.35 6.70 15.60", "saddle 2": "N134 2.04 9.00 14.48; Si159 2.05 9.54 16.16; H160 2.44 7.90 16.56; H161 0.77 9.31 16.91; H162 1.83 11.03 15.86; N163 3.54 9.91 17.03; H164 5.09 7.97 15.35; H165 3.64 10.87 17.33; H166 3.84 9.29 17.77; N167 4.57 7.25 15.88; H168 3.50 7.61 16.20; H169 4.49 6.39 15.30; H170 5.11 7.04 16.71", "the path's end": "N134 1.97 8.93 14.43; Si159 1.78 9.44 16.06; H160 2.34 5.61 17.17; H161 1.47 8.20 16.83; H162 0.63 10.38 16.25; N163 3.15 10.31 16.64; H164 5.45 7.86 15.76; H165 3.00 10.90 17.44; H166 3.94 9.69 16.79; N167 4.68 7.61 16.37; H168 2.40 4.90 17.38; H169 4.13 6.93 15.84; H170 5.06 7.11 17.16"}, "run_times": ["search for the lowest product with the learned potential PET-MAD and D3(BJ), 2 runs (170 to 184 atoms): 689 to 1,170 s each on 16 vCPUs (AMD EPYC).", "first guesses at the step's saddles with the learned potential PET-MAD and D3(BJ), 2 runs (170 to 184 atoms): 414 to 1,298 s each on 16 vCPUs (AMD EPYC, Intel Xeon).", "relaxations with a learned potential, and not DFT, 3 runs (162 to 170 atoms): 53 to 64 s each on one shared H100.", "checks of the proposed structures with the learned potential PET-MAD and D3(BJ), 3 runs (170 to 184 atoms): 104 to 488 s each on 8 vCPUs (AMD EPYC).", "r²SCAN+rVV10 relaxation in our DFT code, with the learned potential PET-MAD choosing the steps, 14 runs (159 to 170 atoms): 32 to 123 s each on 16 vCPUs (AMD EPYC, Intel Xeon).", "r²SCAN+rVV10 single point in our DFT code, with a search for lower electronic states, 20 runs (159 to 170 atoms): 38 to 165 s each on 16 vCPUs (AMD EPYC, Intel Xeon, Intel Xeon 6975P-C).", "r²SCAN+rVV10 relaxation of a molecule in our DFT code, with the learned potential PET-MAD choosing the steps, 4 runs (2 to 25 atoms): 14 to 53 s each on 8 vCPUs (AMD EPYC, Intel Xeon).", "r²SCAN+rVV10 single point of a molecule in our DFT code, with a search for lower electronic states, 4 runs (2 to 25 atoms): 14 to 50 s each on 8 vCPUs (AMD EPYC, Intel Xeon).", "search for the step's paths with the learned potential PET-MAD and D3(BJ) (170 atoms): 9,370 s on 16 vCPUs (AMD EPYC).", "searches for saddles and their ends with a learned potential, and not DFT, 3 runs (170 atoms): 53 to 471 s each on one shared H100.", "turning groups about their bonds, with no energies: 4 s on 4 vCPUs (Intel Xeon).", "r²SCAN+rVV10 search for saddles and their ends in our DFT code, with the learned potential PET-MAD choosing the steps (170 atoms): 1,545 s on 16 vCPUs (AMD EPYC).", "rev-vdW-DF2 single point of a molecule in our DFT code, with a search for lower electronic states, 3 runs (2 to 4 atoms): 11 to 38 s each on 8 vCPUs (AMD EPYC, Intel Xeon).", "RPBE single point of a molecule in our DFT code, with a search for lower electronic states, 3 runs (2 to 4 atoms): 7 to 19 s each on 8 vCPUs (AMD EPYC, Intel Xeon).", "HSE06-D3(BJ) single point of a molecule in our DFT code, with a search for lower electronic states, 3 runs (2 to 4 atoms): 15 to 33 s each on 8 vCPUs (AMD EPYC, Intel Xeon).", "ωB97M-V single point of a molecule in our DFT code, with a search for lower electronic states, 3 runs (2 to 4 atoms): 38 to 97 s each on 8 vCPUs (AMD EPYC, Intel Xeon).", "rev-vdW-DF2 single point in our DFT code, with a search for lower electronic states (162 atoms): 39 s on 16 vCPUs (AMD EPYC).", "RPBE single point in our DFT code, with a search for lower electronic states (162 atoms): 25 s on 16 vCPUs (AMD EPYC).", "HSE06-D3(BJ) single point in our DFT code, with a search for lower electronic states (162 atoms): 21 s on one H200.", "ωB97M-V single point in our DFT code, with a search for lower electronic states (162 atoms): 26 s on one H200.", "rev-vdW-DF2 single points on 5 structures in our DFT code, with a search for lower electronic states (170 atoms): 269 s on 16 vCPUs (AMD EPYC).", "RPBE single points on 5 structures in our DFT code, with a search for lower electronic states (170 atoms): 288 s on 16 vCPUs (AMD EPYC).", "HSE06-D3(BJ) single points on 5 structures in our DFT code, with a search for lower electronic states (170 atoms): 70 s on one H100.", "ωB97M-V single points on 5 structures in our DFT code, with a search for lower electronic states (170 atoms): 124 s on one H100.", "r²SCAN+rVV10 force constants by finite differences in our DFT code, 6 runs (162 to 170 atoms): 558 to 2,348 s each on 16 vCPUs (AMD EPYC, Intel Xeon).", "r²SCAN+rVV10 force constants by finite differences in our DFT code, 3 runs (2 to 4 atoms): 47 to 85 s each on 8 vCPUs (AMD EPYC, Intel Xeon).", "single points of a molecule or a capped cluster in HSE06-D3(BJ), ωB97M-V, r²SCAN+rVV10, in a triple-zeta basis, in our DFT code, 9 runs (2 to 15 atoms): 4 to 8 s each on 8 vCPUs (AMD EPYC, AMD EPYC 9755, Intel Xeon).", "CCSD(T) of a molecule or a capped cluster in a triple-zeta basis, with MP2 in a quadruple-zeta one, in our DFT code, 9 runs (2 to 15 atoms): 4 to 79 s each on 8 vCPUs (AMD EPYC, AMD EPYC 9755, Intel Xeon)."]}